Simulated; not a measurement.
{"formula": "Ca3AsN", "space_group": "Pnma", "property": "vacancy", "of": {"defect": "N vacancy", "charge": 0}, "method": {"name": "r²SCAN supercell, relaxed in a fixed cell", "program": "dft", "known_error": "In 25 pure metals the vacancy's energy was 0.3 eV from the measured one on average and up to 1.1 eV off, and five vacancies other than O's in compounds with a gap were 0.2 to 1.1 eV too low; no alloy or metallic compound was checked, and of magnetic compounds only two oxides, whose O vacancies were 0.3 and 0.9 eV too high."}, "notes": ["It is in a supercell of 80 atoms that repeats every 13.4 Å.", "In the compound the chemical potential of N is at most its element's, and wherever it is lower, the vacancy costs less by as much.", "This functional tends to spread electrons that may really be localised, with a distortion and a deep level, and no starting structure was made to localise a single one.", "Only the neutral defect was calculated, though in a crystal with a gap a charged one may cost less.", "The remaining notes are on the crystal's structure and ground state.", "The gap in r²SCAN is typically 20 to 30% too narrow, by our tests."], "caution": "Some of these results are doubtful; see the notes after them.", "values": {"formation_energy_with_its_atom_put_in_its_element_eV": 3.71, "the_same_with_no_atom_moved_eV": 4.18, "element_as": "N₂ molecules", "change_of_net_moment_muB": null}, "structure": {"cell": {"a": 6.699, "b": 9.502, "c": 6.701}, "sites": [["Ca", "4c", 0.0062, 0.25, 0.0396], ["Ca", "8d", 0.2186, 0.0204, 0.7186], ["As", "4c", 0.4834, 0.25, -0.0019], ["N", "4a", 0, 0, 0]], "relaxed_in": "r²SCAN", "starting_structure": "a measured one from the Crystallography Open Database"}, "ground_state": {"method": "r²SCAN", "program": "dft", "energy_above_hull_meV_per_atom": 0, "magnetic_order": "none"}, "notes_on_the_results": {"notes": ["Relaxing moves the nearest atoms: 6 Ca by 0.10 Å outwards.", "It has no moment in this cell, where both spins share an odd number of electrons equally, though a lone vacancy would have at least one unpaired. The crystal's gap in r²SCAN is 1.26 eV, and the vacancy leaves 2.0 electrons in it, about 0.6 eV above the valence band, and 1.0 electrons in the conduction band or near it. Electrons or holes crowd the band of so small a cell, and an estimate of that, 0.22 eV, has been taken off the energy. Even so, the vacancy's energy can lie 0.5 eV from a lone one's.", "A learned potential (PET-OMat) gave DFT its first guess, and found no other low minimum by pushing the atoms around this vacancy."]}, "run_times": {"this_property": ["The learned potential PET-OMat, relaxations of a supercell with a vacancy (79 atoms, 1 defect position): 30 s on 16 vCPUs (Intel Xeon).", "r²SCAN relaxation in a fixed cell, 2 runs (4 k-points, 4 steps): 38 s (79 atoms) and 41 s (80 atoms) on 16 vCPUs (Intel Xeon).", "r²SCAN single point, 3 runs (79 atoms): from 31 s (2×2×2 k-mesh) to 48 s (4 k-points, spin-polarised) on 16 vCPUs (Intel Xeon), summing to 2.0 min.", "r²SCAN single point, 3 runs: from 9 s (20 atoms, 16 k-points) to 50 s (79 atoms, 4 k-points) on 4 vCPUs (AMD EPYC), summing to 70 s.", "Together these used 66 vCPU-minutes.", "Its runs, timed or not, include those on the perfect crystal, but not any shared ones behind its element's energy."]}}